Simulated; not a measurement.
{"what": "Modifying a surface, as before an etch: H replaced by F, on Si₀.₅Ge₀.₅(100)-(2×1), with one H on each dimer atom", "coverage": "4 exchanges in the cell, which is 3.3 per nm², or 1/2 for each (1×1) cell of the unreconstructed face", "series": "The coverage changes, through 1, 2, 4, 6 and 8 in the cell.", "method": "Plane-wave PAW DFT in our DFT code, with a smooth cutoff centred on 570 eV, a Γ-centred 3×3 mesh, a dipole correction, and Gaussian smearing of 0.02 eV, extrapolated to zero. Slabs and gases were relaxed in r²SCAN+rVV10. RPBE, rev-vdW-DF2 and HSE06 are single points on the r²SCAN+rVV10 structures and lattice, and of those only rev-vdW-DF2 has dispersion. The cell keeps the untreated lattice, so a modified layer can be strained. Energies have no zero-point, thermal or spin–orbit terms, and none is a barrier. Each slab's energy had a search for lower electronic states, spin-polarised ones included (a lighter one in HSE06). Each gas is the lowest of a few shapes, in each functional's own lowest spin, which needn't be the measured ground state.", "starting_surface": "Ge₂₈H₂₄Si₂₈, over 122.5 Å². The slab was cut from the bulk crystal, with 7 atomic layers and an H-capped back. The lowest 2 layers and their H are held. The alloy is one random arrangement, with each layer half Ge and every dimer Si–Ge, whereas Ge gathers at a real face.", "search": "Basin hopping with short anneals, on the learned potentials PET-MAD-XS and PET-MAD-S (1.6), which have no spin, tried 4,954 structures, with the added atoms on the surface, in its bonds and beneath it. The lowest structures from other starting surfaces, at a neighbouring coverage (after a further search) and with other added elements were also tried here, first on a learned potential. The surface's own atoms could move, but none was added or lost beyond the exchange, which fixes only the net composition. A structure didn't count if a molecule had come off (but for a hydride that hydrogen bonds hold), if two like added atoms had bonded, if one lay among the held atoms, or if it stood over 6 Å above the starting top. Nor did a plain overlayer beneath which Si and Ge had changed places, though in r²SCAN+rVV10 two such exchanges together lowered the bare face's mean reaction energies with H, F, Cl and Br by 1 to 14% (0.06 to 0.77 eV a cell). DFT calculated 16 of them and relaxed 2, with PET-MAD-S choosing the optimiser's steps. The lowest in this cell needn't be the real surface's form, nor one that it can reach.", "known_errors": "This kind's check against measurements passed for structures, and missed for energies and levels. In r²SCAN+rVV10, 25 bond lengths of adatoms on metals, Si and Ge were off by a mean 1.3% (0.03 Å), and the commonest site was right in all 30 layers, though for I on Ni(100) the lowest structure was a rebuilt one, and not the measured overlayer. It overbound H, O, Cl and I on metals by a mean 12% of the bond to the free atom (0.41 eV in 14 cases, against a mark of 8%), and by 28% in the four with a halogen. On those 14, rev-vdW-DF2 erred by 12% and RPBE by 5%. They take the lowest calculated coverage, which can be below the measured one. In r²SCAN+rVV10, eight changes of a work function, ionisation energy or electron affinity were off by a mean 38% (0.51 eV, against a mark of 25%), and 11 of 12 measured signs were right. The largest error was 87% (2.6 eV), for O on diamond, where the search found a rebuilt layer that the real surface needn't have. No binding energy was checked on a semiconductor. Against nine measured enthalpies of reactions among main-group gases, the bare electronic energies were off by a mean 2% (0.16 eV) in r²SCAN+rVV10, 8% in RPBE, 5% in rev-vdW-DF2 and 2% in HSE06. Against four of tungsten's fluorides, which also lack spin–orbit coupling, r²SCAN+rVV10 overbound by a mean 7% (0.9 eV). Removal energies haven't been checked against measurements, and aren't etch rates. They can jump by several eV between coverages, with how well the hole heals. Of about 1,600 whose remaining atoms another calculation also reached, a fifth were over 10% lower with the rest in its lowest known form. RPBE's removal energies can be far below the others'. In one test each on Si, TiN and HfO₂, relaxing the slabs in RPBE at its own volume raised them by 1, 5 and 19% (up to 0.65 eV), which closed under a fifth of that difference. A second search, twice as hard and from another seed, ended over 0.05 eV a cell above or below the first in 3 of 78 plain overlayers, and in 33 of 76 rebuilt layers. Those 33 differed by a median 3% of the mean reaction energy (0.04 eV), and four by over 10%. On the same structures and one k-point, VASP differed from our DFT code by a mean 0.7% in both 173 reaction energies (0.01 eV) and 100 removal energies (0.03 eV).", "lowest_structure_in_r²SCAN+rVV10": "The added atoms lie on the surface, and break none of its back bonds.", "reaction_energies_eV (negative is downhill)": [{"reaction": "H(surface) + HF(g) → F(surface) + H₂(g)", "mean_from_the_starting_surface": {"r²SCAN+rVV10": -1.03, "RPBE": -0.86, "rev-vdW-DF2": -0.99, "HSE06": -0.84}, "methods_on_its_sign": "they agree", "mean_from_2_to_4_in_the_cell": {"r²SCAN+rVV10": -1.02, "RPBE": -0.86, "rev-vdW-DF2": -0.98, "HSE06": -0.83}}, {"reaction": "H(surface) + 1/2 F₂(g) → F(surface) + 1/2 H₂(g)", "mean_from_the_starting_surface": {"r²SCAN+rVV10": -3.84, "RPBE": -3.56, "rev-vdW-DF2": -3.7, "HSE06": -3.75}, "methods_on_its_sign": "they agree"}], "taking_off_an_atom": {"about": "The energy to take one atom of the surface into the gas, alone or with ligands from within 5 Å. PET-MAD-S ranked up to 12 unlike atoms that have enough within that reach, mostly with only their own and the nearest others, and DFT relaxed what the easiest of those left behind. That had no further search, so each value is an upper bound on its reaction's energy in this cell. A lone atom was taken from a modified site. Bonds and moves are net changes, since a like atom can drop into the hole. Only these products were tried.", "from_this_surface": [{"leaves_as": "SiF(g)", "its_unpaired_electrons_in_r²SCAN+rVV10": 1, "energy_eV": {"r²SCAN+rVV10": 5.71, "RPBE": 4.54, "rev-vdW-DF2": 5.04, "HSE06": 5.52}, "methods_on_the_sign": "they agree", "bonds_cut": {"Ge–Si": 3}, "its_ligands": "It had 1 of its 1 ligand already.", "atoms_tried": 10, "largest_move_of_the_rest_Å": 1.23}, {"leaves_as": "GeF₄(g)", "its_unpaired_electrons_in_r²SCAN+rVV10": 0, "energy_eV": {"r²SCAN+rVV10": 9.24, "RPBE": 8.04, "rev-vdW-DF2": 8.73, "HSE06": 9.02}, "methods_on_the_sign": "they agree", "bonds_cut": {"Ge–Ge": 2, "Ge–Si": 1, "Ge–H": 1, "Si–F": 4}, "net_bonds_gained_by_the_rest": {"Ge–H": 1}, "its_ligands": "It had none of its 4 ligands, and took 4 from other atoms.", "atoms_tried": 2, "largest_move_of_the_rest_Å": 1.96, "with_the_rest_in_its_lowest_known_form": {"about": "Another calculation reached a lower structure of the remaining atoms, from another starting surface on the same held atoms. Getting there from this one may take several hops, which weren't calculated.", "energy_eV": {"r²SCAN+rVV10": 7.41, "RPBE": 5.72, "rev-vdW-DF2": 6.5, "HSE06": 7.13}}}], "from_the_starting_surface": [{"leaves_as": "SiH(g)", "its_unpaired_electrons_in_r²SCAN+rVV10": 1, "energy_eV": {"r²SCAN+rVV10": 6.18, "RPBE": 5.19, "rev-vdW-DF2": 5.57, "HSE06": 5.98}, "methods_on_the_sign": "they agree", "bonds_cut": {"Ge–Si": 2, "Si–Si": 1, "Si–H": 1, "Ge–H": 1}, "net_bonds_gained_by_the_rest": {"Si–H": 1}, "its_ligands": "It had 1 of its 1 ligand, but by the net change it left 1 of those behind, and took 1 from other atoms.", "atoms_tried": 10, "largest_move_of_the_rest_Å": 1.93}, {"leaves_as": "GeH(g)", "its_unpaired_electrons_in_r²SCAN+rVV10": 1, "energy_eV": {"r²SCAN+rVV10": 5.93, "RPBE": 4.78, "rev-vdW-DF2": 5.34, "HSE06": 5.79}, "methods_on_the_sign": "they agree", "bonds_cut": {"Ge–Ge": 2, "Ge–Si": 1}, "its_ligands": "It had 1 of its 1 ligand already.", "atoms_tried": 10, "largest_move_of_the_rest_Å": 1.14, "with_the_rest_in_its_lowest_known_form": {"about": "Another calculation reached a lower structure of the remaining atoms, from another starting surface on the same held atoms. Getting there from this one may take several hops, which weren't calculated.", "energy_eV": {"r²SCAN+rVV10": 5.74, "RPBE": 4.57, "rev-vdW-DF2": 5.11, "HSE06": 5.59}}}]}, "the_modified_layer": {"about": "All in r²SCAN+rVV10, as means over each group. For the surface's own atoms, two numbers are the values before and after the modification. Bonds are judged by distance. A back bond joins two of the starting surface's atoms, other than H and terminal groups, and counts as broken once it's 25% longer or another atom has gone into it. ICOHP (more negative for a stronger covalent bond, and not a bond energy) and the bond order ICOBI come from our DFT code's own, still provisional projection, and compare only between bonds of the same elements. Bader's charges are left out where their basins are in doubt. Löwdin's depend on the projection, and show only trends.", "added_atoms": [{"atoms": "4 F, bonded to 1 Si", "height_over_those_Å": 1.5, "Bader_charge_e": -0.88, "Löwdin_charge_e": -0.47, "F–Si": {"length_Å": 1.609, "ICOHP_eV": -8.06, "ICOBI": 0.66}}], "lowest_and_highest_added_atom_over_the_starting_top_Å": [-0.05, 0.02], "mean_distance_to_the_nearest_like_added_atom_Å": {"F": 5.21}, "the_surface's_atoms": [{"atoms": "4 Si, bonded to 1 F of the added atoms", "rise_Å": -0.02, "Bader_charge_e": [0.86, 1.03], "change_of_Löwdin_charge_e": 0.54, "back_bonds_an_atom": {"before": 3.0, "kept": 3.0}, "kept_back_bonds": {"to": "Ge, Si", "length_Å": [2.398, 2.399], "ICOHP_eV": [-5.32, -5.45], "ICOBI": [0.924, 0.883]}}], "broken_back_bonds_in_the_cell": 0}, "levels_eV": {"about": "The edges are the highest filled and lowest empty levels on the mesh, from the vacuum over the top face. The whole slab's are often states of its untreated back, so the upper half's take only levels with a third or more of their weight above about the starting slab's middle, and can jump by 1 eV or more as a level crosses that share. They are a thin slab's, which may be surface states, and aren't the bulk's ionisation energy or electron affinity.", "edges": {"r²SCAN+rVV10": {"before": {"whole_slab": [-5.04, -3.58], "upper_half": [-5.04, -3.58]}, "after": {"whole_slab": [-5.71, -4.38], "upper_half": [-5.71, -4.38]}}, "HSE06": {"before": {"whole_slab": [-5.24, -3.4], "upper_half": [-5.24, -3.4]}, "after": {"whole_slab": [-5.97, -4.25], "upper_half": [-5.97, -4.25]}}}, "rise_of_the_vacuum_level_over_the_held_atoms'_potential": {"r²SCAN+rVV10": 0.7, "RPBE": 0.66, "rev-vdW-DF2": 0.67, "HSE06": 0.76}}, "other_structures": {"others_that_r²SCAN+rVV10_relaxed_to_within_0.01_to_0.2_eV_a_cell": 0, "some_with_other_sites_or_bonds (which needn't be the next lowest)": [{"r²SCAN+rVV10_energy_above_this_one_eV_a_cell": 0.73, "added_atoms": "4 F bonded to 1 Si. Broken bonds of the surface's own: 1."}]}, "structure": {"about": "Relaxed in r²SCAN+rVV10, in Cartesian Å, and without its 53 deepest atoms.", "cell": [[11.067, 0.0, 0.0], [0.0, 11.067, 0.0], [0.0, 0.0, 30.0]], "added": ["F 10.88 5.63 12.62", "F 5.70 5.52 12.60", "F 5.37 0.01 12.59", "F 0.14 11.04 12.55"], "others": ["H 8.18 2.99 12.61", "H 2.83 2.51 12.59", "H 2.66 8.54 12.58", "H 8.37 8.15 12.56", "Ge 7.78 3.32 11.17", "Ge 3.25 2.18 11.16", "Ge 2.27 8.87 11.14", "Ge 8.79 7.79 11.13", "Si 10.52 6.06 11.12", "Si 6.07 5.07 11.10", "Si 4.99 0.46 11.09", "Si 0.51 10.59 11.06", "Ge 4.21 4.08 9.96", "Ge 6.84 1.43 9.94", "Ge 1.30 6.98 9.93", "Si 9.76 9.61 9.92", "Ge 9.64 4.23 9.86", "Si 6.99 6.85 9.84", "Si 4.08 9.76 9.84", "Si 1.45 1.30 9.82", "Si 5.54 8.31 8.63", "Ge 8.34 11.06 8.63", "Ge 2.73 5.49 8.61"]}, "beyond_DFT": {"method": "The RPA is exact exchange and the random-phase approximation's correlation on PBEsol's orbitals, in our DFT code, as single points without spin on the r²SCAN+rVV10 structures, and rSE adds renormalised single excitations. The slabs have one shifted k-point, or 2×2 where that needed a large correction, and 10 Å or more of vacuum, and the response a cutoff of 200 eV, with our DFT code's own corrections for the mesh and that cutoff. A 2×2 mesh moved three such energies by at most 2%, and six with large corrections by 1 to 22% (about 0.02 eV at most). 400 eV moved three on Si(100) by about 1%. These values haven't been checked against measurements.", "k_mesh": "1×1", "reaction": "H(surface) + HF(g) → F(surface) + H₂(g)", "mean_from_the_starting_surface_eV": {"RPA": -0.96, "RPA+rSE": -1.15}}, "run_times": ["r²SCAN+rVV10 relaxation of the starting surface in our DFT code, with other functionals' single points (80 atoms): 508 s on 16 vCPUs (AMD EPYC).", "r²SCAN+rVV10 relaxations of a gas in our DFT code, with other functionals' single points, 7 runs (2 to 5 atoms): 29 to 1,851 s each on 8 vCPUs (AMD EPYC).", "relaxations with the treatment undone, on the learned potential PET-MAD-S (1.6): 68 s on 16 vCPUs (AMD EPYC 9755).", "r²SCAN+rVV10 relaxations of the surfaces that products leave behind, in our DFT code, with other functionals' single points, 3 runs (78 atoms): 1,415 to 5,459 s each on 16 vCPUs (AMD EPYC).", "HSE06 single points in our DFT code, from r²SCAN+rVV10's states, 2 runs (80 atoms): 91 to 94 s each on one H200.", "HSE06 single points in our DFT code, from r²SCAN+rVV10's states (78 atoms): 52 s on one H100.", "basin hopping on the learned potentials PET-MAD-XS and PET-MAD-S (1.6), 3 runs (80 atoms): 641 to 873 s each on 16 vCPUs (AMD EPYC, Intel Xeon).", "r²SCAN+rVV10 relaxations of a coverage's candidates in our DFT code, with other functionals' single points (80 atoms): 1,497 s on 16 vCPUs (AMD EPYC).", "relaxations with a learned potential, and not DFT, 2 runs (80 atoms): 1 s each on one shared H100.", "a look for atoms to remove, on the learned potential PET-MAD-S (1.6): 44 s on 16 vCPUs (Intel Xeon).", "the RPA on PBEsol's orbitals, in our DFT code, 3 runs (2 to 80 atoms): 10 to 59 s each on one H200.", "the RPA on PBEsol's orbitals, in our DFT code (2 atoms): 11 s on one H100."]}